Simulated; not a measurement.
{"formula": "Zr6Ni20P13", "space_group": "P-6", "property": "plasma frequency and Fermi velocity", "method": {"name": "r²SCAN", "program": "The DFT code and BoltzTraP2 26.3.1", "known_error": "In our tests on 28 metals, its plasma frequencies missed the measured ones by 13% in the median and were mostly too high, most of all in the magnets Fe and FeSn, at 1.7 and 2.6 times the measured."}, "notes": ["BoltzTraP2 interpolated the bands from 380 irreducible k-points. The sums over the Fermi surface are at 300 K, without spin–orbit coupling. The plasma frequency is Drude's, unscreened. All electrons are taken to have one mean free path λ, which isn't calculated. Correlations that make electrons heavier are left out."], "values": {"plasma_frequency_eV": 1.66, "rms_fermi_velocity_1e5_m_per_s": 1.63, "resistivity_times_mean_free_path_1e-16_ohm_m2": 33.7, "lowest_plasma_frequency_eV": 1.15, "highest_plasma_frequency_eV": 2.38, "resistivity_times_mean_free_path_along_best_axis_1e-16_ohm_m2": 17.9, "resistivity_times_mean_free_path_along_worst_axis_1e-16_ohm_m2": 60.1}, "structure": {"cell": {"a": 12.396, "c": 3.623}, "sites": [["Zr", "3j", 0.14, 0.5246, 0], ["Zr", "3k", 0.1926, 0.1421, 0.5], ["Ni", "1a", 0, 0, 0], ["Ni", "1d", "1/3", "2/3", 0.5], ["Ni", "3j", 0.1053, 0.7515, 0], ["Ni", "3j", 0.3428, 0.0891, 0], ["Ni", "3j", 0.562, 0.1349, 0], ["Ni", "3k", 0.0811, 0.3123, 0.5], ["Ni", "3k", 0.4155, 0.4051, 0.5], ["Ni", "3k", 0.5078, 0.2554, 0.5], ["P", "1e", "2/3", "1/3", 0], ["P", "3j", 0.0528, 0.1938, 0], ["P", "3j", 0.38, 0.2808, 0], ["P", "3k", 0.1933, 0.72, 0.5], ["P", "3k", 0.4344, 0.0489, 0.5]], "relaxed_in": "r²SCAN", "starting_structure": "a measured one from the Crystallography Open Database"}, "ground_state": {"method": "r²SCAN", "program": "dft", "energy_above_hull_meV_per_atom": 0, "magnetic_order": "none"}, "notes_on_the_results": {"notes": ["The plasma frequency is 1.15 eV in the ab plane and 2.38 along c, with a root mean square of 1.66. On their own k-mesh, these sums have 0.49 states per eV and atom at the Fermi level.", "The resistivity times λ is 60.1 × 10⁻¹⁶ Ω m² in the ab plane and 17.9 along c, with a harmonic mean of 33.7."]}, "run_times": {"this_property": ["r²SCAN single point with band energies, 7 runs (39 atoms, 176 k-points): from 47 s (bands at 28 k-points) to 4.5 min (bands at 320 k-points) on 16 vCPUs (AMD EPYC), summing to 20 min.", "BoltzTraP2, band interpolation and Boltzmann transport, 4 runs (39 atoms, 13 bands): from 3 s (28 irreducible k-points) to 4 s (380 irreducible k-points) on 4 vCPUs, summing to 13 s.", "Together these used 5.2 vCPU-hours."]}}